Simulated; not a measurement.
{"material": "amorphous Y₀.₉Ga₀.₁O₁.₅ on 4H-SiC", "family": "amorphous insulators on GaN and silicon carbide", "design": {"channel": "4H-SiC", "host": "Y", "guest": "Ga", "share": 0.1, "nitrogen": 0}, "what": "one periodic stack of amorphous Y₀.₉Ga₀.₁O₁.₅ and 4H-SiC(0001), with two interfaces", "formula": "Ga4Y34C120H24O69Si120", "method": "Quenched from the melt with the learned potential PET-MAD, and partly relaxed in r²SCAN with the channel's inner planes held. The barriers use this stack's line-up, HSE06 edges for the channel, and dielectric-dependent PBE0 edges for the vibrating glass. The channel is two mirrored halves, whose backs are capped with hydrogen and face each other across a gap.", "check_against_measurements": {"summary": "Barriers for holes were compared with 18 photoemission values from three groups, mostly of simple oxides on GaN. A change of insulator within one group's values was 0.63 eV off, against 1.03 eV for predicting no change, but among the metal oxides alone it was hardly better than predicting no change. Barriers for electrons failed the same check (1.6 eV off, no better than no change), and oxynitrides, the interface's own dipole and the other properties are unchecked.", "properties": {"barrier for holes": {"bar": "missed, with an error in a change of 0.63 eV, where 0.5 was allowed and predicting no change gives 1.03", "least_change_taken_as_resolved": "0.65 eV"}}, "failed": {"barrier for electrons": "an error in a change of 1.63 eV, against a bar of 0.50 and 1.60 for predicting no change"}}, "known_limit": "Against 12 measured cases on GaN and SiC, ten of this method's conduction edges were within about 0.8 eV, as often high as low. MgO's was about 3 eV too low, and that of an oxide of Al and Ti 1.5 eV too high. So a change in the barrier for electrons between insulators was no better than predicting none.", "caveats": ["By our own rule, a cell is partly crystallised if its cations' strongest Bragg peak is over half a perfect crystal's. Glassy ones have 0.15 to 0.4 of it, and some lie between.", "The hybrid's gaps of these glasses can miss those of real films by about 2 eV either way. Silica's is 9.9 eV against a measured 8.9 (Afanas'ev and Stesmans, 2000), and MgO's barriers on GaN are 2.3 eV for holes and 0.1 for electrons, against a measured 1.2 and 2.8 (Supardan and colleagues, 2019)."], "quench_ps": 13.8, "partly_crystallised": false, "strongest_bragg_peak_of_the_cations": 0.293, "barriers_ev": {"electrons": -0.271, "holes": 2.808}, "r2scan_gap_at_one_k_point_ev": 1.64, "largest_force_left_ev_angstrom": 0.584, "structure_from_learned_potential": {"lattice_angstrom": [[9.228, 5.328, 0.0], [-9.228, 5.328, 0.0], [0.0, 0.0, 45.005]], "sites_fractional": [["Si", 0.003, 0.4979, 0.6101], ["Si", 0.1654, 0.8323, 0.6102], ["Si", 0.9965, 0.9967, 0.61], ["Si", 0.1712, 0.3357, 0.6108], ["Si", 0.3371, 0.6686, 0.6089], ["Si", 0.3268, 0.1626, 0.6089], ["Si", 0.5025, 0.4958, 0.6092], ["Si", 0.6647, 0.8367, 0.609], ["Si", 0.4988, 0.0009, 0.6096], ["Si", 0.6702, 0.3328, 0.6091], ["Si", 0.8311, 0.6651, 0.6084], ["Si", 0.8402, 0.1693, 0.6088], ["C", 0.1676, 0.6666, 0.5958], ["C", 0.3313, 0.9984, 0.5951], ["C", 0.163, 0.1658, 0.5954], ["C", 0.3365, 0.5003, 0.5953], ["C", 0.4996, 0.8357, 0.5944], ["C", 0.4997, 0.3286, 0.5951], ["C", 0.6653, 0.6674, 0.5951], ["C", 0.8335, 0.9997, 0.5947], ["C", 0.669, 0.1659, 0.5953], ["C", 0.8359, 0.4997, 0.5951], ["C", 0.9997, 0.8321, 0.5952], ["C", 0.0053, 0.3354, 0.5949], ["Si", 0.1665, 0.6666, 0.5536], ["Si", 0.3328, 0.9995, 0.5533], ["Si", 0.1656, 0.1666, 0.5535], ["Si", 0.3336, 0.4998, 0.5534], ["Si", 0.4999, 0.8339, 0.553], ["Si", 0.4998, 0.3323, 0.5533], ["Si", 0.6661, 0.6669, 0.5532], ["Si", 0.8335, 0.9999, 0.5532], ["Si", 0.6669, 0.1664, 0.5534], ["Si", 0.834, 0.4998, 0.5533], ["Si", 0.0002, 0.8333, 0.5533], ["Si", 0.0013, 0.3339, 0.5533], ["C", 0.1667, 0.5, 0.5391], ["C", 0.3333, 0.8333, 0.5391], ["C", 0.1667, 1.0, 0.5391], ["C", 0.3333, 0.3333, 0.5391], ["C", 0.5, 0.6667, 0.5391], ["C", 0.5, 0.1667, 0.5391], ["C", 0.6667, 0.5, 0.5391], ["C", 0.8333, 0.8333, 0.5391], ["C", 0.6667, 1.0, 0.5391], ["C", 0.8333, 0.3333, 0.5391], ["C", 0.0, 0.6667, 0.5391], ["C", 0.0, 0.1667, 0.5391], ["Si", 0.1667, 0.5, 0.497], ["Si", 0.3333, 0.8333, 0.497], ["Si", 0.1667, 1.0, 0.497], ["Si", 0.3333, 0.3333, 0.497], ["Si", 0.5, 0.6667, 0.497], ["Si", 0.5, 0.1667, 0.497], ["Si", 0.6667, 0.5, 0.497], ["Si", 0.8333, 0.8333, 0.497], ["Si", 0.6667, 1.0, 0.497], ["Si", 0.8333, 0.3333, 0.497], ["Si", 0.0, 0.6667, 0.497], ["Si", 0.0, 0.1667, 0.497], ["C", 0.1667, 0.6667, 0.483], ["C", 0.3333, 0.0, 0.483], ["C", 0.1667, 0.1667, 0.483], ["C", 0.3333, 0.5, 0.483], ["C", 0.5, 0.8333, 0.483], ["C", 0.5, 0.3333, 0.483], ["C", 0.6667, 0.6667, 0.483], ["C", 0.8333, 0.0, 0.483], ["C", 0.6667, 0.1667, 0.483], ["C", 0.8333, 0.5, 0.483], ["C", 0.0, 0.8333, 0.483], ["C", 0.0, 0.3333, 0.483], ["Si", 0.1667, 0.6667, 0.4411], ["Si", 0.3333, 0.0, 0.4411], ["Si", 0.1667, 0.1667, 0.4411], ["Si", 0.3333, 0.5, 0.4411], ["Si", 0.5, 0.8333, 0.4411], ["Si", 0.5, 0.3333, 0.4411], ["Si", 0.6667, 0.6667, 0.4411], ["Si", 0.8333, 0.0, 0.4411], ["Si", 0.6667, 0.1667, 0.4411], ["Si", 0.8333, 0.5, 0.4411], ["Si", 0.0, 0.8333, 0.4411], ["Si", 0.0, 0.3333, 0.4411], ["C", 1.0, 0.5, 0.4272], ["C", 0.1667, 0.8333, 0.4272], ["C", 0.0, 0.0, 0.4272], ["C", 0.1667, 0.3333, 0.4272], ["C", 0.3333, 0.6667, 0.4272], ["C", 0.3333, 0.1667, 0.4272], ["C", 0.5, 0.5, 0.4272], ["C", 0.6667, 0.8333, 0.4272], ["C", 0.5, 1.0, 0.4272], ["C", 0.6667, 0.3333, 0.4272], ["C", 0.8333, 0.6667, 0.4272], ["C", 0.8333, 0.1667, 0.4272], ["Si", 1.0, 0.5, 0.3851], ["Si", 0.1667, 0.8333, 0.3851], ["Si", 0.0, 0.0, 0.3851], ["Si", 0.1667, 0.3333, 0.3851], ["Si", 0.3333, 0.6667, 0.3851], ["Si", 0.3333, 0.1667, 0.3851], ["Si", 0.5, 0.5, 0.3851], ["Si", 0.6667, 0.8333, 0.3851], ["Si", 0.5, 1.0, 0.3851], ["Si", 0.6667, 0.3333, 0.3851], ["Si", 0.8333, 0.6667, 0.3851], ["Si", 0.8333, 0.1667, 0.3851], ["C", 0.1667, 0.6667, 0.3711], ["C", 0.3333, 0.0, 0.3711], ["C", 0.1667, 0.1667, 0.3711], ["C", 0.3333, 0.5, 0.3711], ["C", 0.5, 0.8333, 0.3711], ["C", 0.5, 0.3333, 0.3711], ["C", 0.6667, 0.6667, 0.3711], ["C", 0.8333, 0.0, 0.3711], ["C", 0.6667, 0.1667, 0.3711], ["C", 0.8333, 0.5, 0.3711], ["C", 0.0, 0.8333, 0.3711], ["C", 0.0, 0.3333, 0.3711], ["H", 0.1667, 0.6667, 0.3473], ["H", 0.3333, 0.0, 0.3473], ["H", 0.1667, 0.1667, 0.3473], ["H", 0.3333, 0.5, 0.3473], ["H", 0.5, 0.8333, 0.3473], ["H", 0.5, 0.3333, 0.3473], ["H", 0.6667, 0.6667, 0.3473], ["H", 0.8333, 0.0, 0.3473], ["H", 0.6667, 0.1667, 0.3473], ["H", 0.8333, 0.5, 0.3473], ["H", 0.0, 0.8333, 0.3473], ["H", 0.0, 0.3333, 0.3473], ["Si", 0.0013, 0.5007, 0.0018], ["Si", 0.1661, 0.8357, 0.999], ["Si", 0.9998, 0.0085, 0.9982], ["Si", 0.1662, 0.3407, 0.0021], ["Si", 0.336, 0.6717, 0.9998], ["Si", 0.3322, 0.1715, 0.999], ["Si", 0.5007, 0.5008, 0.999], ["Si", 0.6699, 0.8353, 0.9988], ["Si", 0.499, 0.007, 0.9976], ["Si", 0.6676, 0.3379, 0.9999], ["Si", 0.8359, 0.6699, 0.9989], ["Si", 0.8316, 0.1717, 0.0001], ["C", 0.1689, 0.6702, 0.0141], ["C", 0.3323, 0.0034, 0.0131], ["C", 0.1662, 0.1713, 0.0136], ["C", 0.3361, 0.5057, 0.0143], ["C", 0.5023, 0.8392, 0.0123], ["C", 0.4995, 0.3351, 0.014], ["C", 0.668, 0.6682, 0.0133], ["C", 0.8332, 0.0033, 0.0135], ["C", 0.6641, 0.1693, 0.0139], ["C", 0.8351, 0.5037, 0.0141], ["C", 0.0006, 0.8396, 0.0128], ["C", 0.9986, 0.3347, 0.0157], ["Si", 0.1674, 0.6676, 0.0559], ["Si", 0.3335, 0.0008, 0.0552], ["Si", 0.1664, 0.1669, 0.0557], ["Si", 0.3343, 0.5014, 0.056], ["Si", 0.5005, 0.8347, 0.0551], ["Si", 0.4998, 0.3335, 0.0556], ["Si", 0.667, 0.6669, 0.0553], ["Si", 0.8334, 0.0002, 0.0554], ["Si", 0.6656, 0.1667, 0.0556], ["Si", 0.8333, 0.5007, 0.0559], ["Si", 1.0, 0.8347, 0.0552], ["Si", 0.9994, 0.3332, 0.0567], ["C", 0.1667, 0.5, 0.0698], ["C", 0.3333, 0.8333, 0.0698], ["C", 0.1667, 1.0, 0.0698], ["C", 0.3333, 0.3333, 0.0698], ["C", 0.5, 0.6667, 0.0698], ["C", 0.5, 0.1667, 0.0698], ["C", 0.6667, 0.5, 0.0698], ["C", 0.8333, 0.8333, 0.0698], ["C", 0.6667, 1.0, 0.0698], ["C", 0.8333, 0.3333, 0.0698], ["C", 0.0, 0.6667, 0.0698], ["C", 0.0, 0.1667, 0.0698], ["Si", 0.1667, 0.5, 0.1119], ["Si", 0.3333, 0.8333, 0.1119], ["Si", 0.1667, 1.0, 0.1119], ["Si", 0.3333, 0.3333, 0.1119], ["Si", 0.5, 0.6667, 0.1119], ["Si", 0.5, 0.1667, 0.1119], ["Si", 0.6667, 0.5, 0.1119], ["Si", 0.8333, 0.8333, 0.1119], ["Si", 0.6667, 1.0, 0.1119], ["Si", 0.8333, 0.3333, 0.1119], ["Si", 0.0, 0.6667, 0.1119], ["Si", 0.0, 0.1667, 0.1119], ["C", 0.1667, 0.6667, 0.1259], ["C", 0.3333, 0.0, 0.1259], ["C", 0.1667, 0.1667, 0.1259], ["C", 0.3333, 0.5, 0.1259], ["C", 0.5, 0.8333, 0.1259], ["C", 0.5, 0.3333, 0.1259], ["C", 0.6667, 0.6667, 0.1259], ["C", 0.8333, 0.0, 0.1259], ["C", 0.6667, 0.1667, 0.1259], ["C", 0.8333, 0.5, 0.1259], ["C", 0.0, 0.8333, 0.1259], ["C", 0.0, 0.3333, 0.1259], ["Si", 0.1667, 0.6667, 0.1678], ["Si", 0.3333, 0.0, 0.1678], ["Si", 0.1667, 0.1667, 0.1678], ["Si", 0.3333, 0.5, 0.1678], ["Si", 0.5, 0.8333, 0.1678], ["Si", 0.5, 0.3333, 0.1678], ["Si", 0.6667, 0.6667, 0.1678], ["Si", 0.8333, 0.0, 0.1678], ["Si", 0.6667, 0.1667, 0.1678], ["Si", 0.8333, 0.5, 0.1678], ["Si", 0.0, 0.8333, 0.1678], ["Si", 0.0, 0.3333, 0.1678], ["C", 1.0, 0.5, 0.1817], ["C", 0.1667, 0.8333, 0.1817], ["C", 0.0, 0.0, 0.1817], ["C", 0.1667, 0.3333, 0.1817], ["C", 0.3333, 0.6667, 0.1817], ["C", 0.3333, 0.1667, 0.1817], ["C", 0.5, 0.5, 0.1817], ["C", 0.6667, 0.8333, 0.1817], ["C", 0.5, 1.0, 0.1817], ["C", 0.6667, 0.3333, 0.1817], ["C", 0.8333, 0.6667, 0.1817], ["C", 0.8333, 0.1667, 0.1817], ["Si", 1.0, 0.5, 0.2238], ["Si", 0.1667, 0.8333, 0.2238], ["Si", 0.0, 0.0, 0.2238], ["Si", 0.1667, 0.3333, 0.2238], ["Si", 0.3333, 0.6667, 0.2238], ["Si", 0.3333, 0.1667, 0.2238], ["Si", 0.5, 0.5, 0.2238], ["Si", 0.6667, 0.8333, 0.2238], ["Si", 0.5, 1.0, 0.2238], ["Si", 0.6667, 0.3333, 0.2238], ["Si", 0.8333, 0.6667, 0.2238], ["Si", 0.8333, 0.1667, 0.2238], ["C", 0.1667, 0.6667, 0.2378], ["C", 0.3333, 0.0, 0.2378], ["C", 0.1667, 0.1667, 0.2378], ["C", 0.3333, 0.5, 0.2378], ["C", 0.5, 0.8333, 0.2378], ["C", 0.5, 0.3333, 0.2378], ["C", 0.6667, 0.6667, 0.2378], ["C", 0.8333, 0.0, 0.2378], ["C", 0.6667, 0.1667, 0.2378], ["C", 0.8333, 0.5, 0.2378], ["C", 0.0, 0.8333, 0.2378], ["C", 0.0, 0.3333, 0.2378], ["H", 0.1667, 0.6667, 0.2616], ["H", 0.3333, 0.0, 0.2616], ["H", 0.1667, 0.1667, 0.2616], ["H", 0.3333, 0.5, 0.2616], ["H", 0.5, 0.8333, 0.2616], ["H", 0.5, 0.3333, 0.2616], ["H", 0.6667, 0.6667, 0.2616], ["H", 0.8333, 0.0, 0.2616], ["H", 0.6667, 0.1667, 0.2616], ["H", 0.8333, 0.5, 0.2616], ["H", 0.0, 0.8333, 0.2616], ["H", 0.0, 0.3333, 0.2616], ["O", 0.7373, 0.8814, 0.8323], ["Y", 0.5489, 0.9006, 0.8647], ["Y", 0.5054, 0.2059, 0.9309], ["O", 0.6717, 0.3461, 0.9639], ["Y", 0.8005, 0.7394, 0.8667], ["O", 0.6627, 0.8501, 0.6451], ["O", 0.419, 0.4787, 0.8161], ["O", 0.0841, 0.0013, 0.85], ["O", 0.1136, 0.81, 0.7933], ["Y", 0.1911, 0.2374, 0.9308], ["O", 0.9492, 0.7497, 0.6971], ["O", 0.0085, 0.493, 0.9658], ["O", 0.5046, 0.4801, 0.645], ["O", 0.2514, 0.1895, 0.7904], ["Y", 0.4047, 0.4262, 0.8651], ["Y", 0.8587, 0.505, 0.9325], ["O", 0.312, 0.7239, 0.857], ["Y", 0.0219, 0.3178, 0.682], ["O", 0.1319, 0.5357, 0.7998], ["O", 0.5077, 0.8945, 0.7041], ["O", 0.8578, 0.1777, 0.6445], ["Y", 0.2661, 0.2317, 0.7412], ["O", 0.3955, 0.363, 0.7044], ["Y", 0.8974, 0.0622, 0.743], ["Y", 0.7299, 0.3225, 0.7446], ["O", 0.0033, 0.49, 0.6465], ["O", 0.6762, 0.8326, 0.9625], ["O", 0.8447, 0.0113, 0.6976], ["O", 0.9264, 0.4684, 0.852], ["Ga", 0.4777, 0.6233, 0.7817], ["O", 0.5926, 0.6567, 0.7039], ["Y", 0.3068, 0.0692, 0.8693], ["O", 0.3259, 0.469, 0.7605], ["O", 0.2121, 0.9542, 0.9099], ["O", 0.8737, 0.8633, 0.7705], ["Y", 0.3274, 0.8473, 0.9279], ["Ga", 0.7216, 0.7547, 0.7988], ["O", 0.9881, 0.981, 0.646], ["O", 0.3347, 0.6715, 0.9623], ["O", 0.4853, 0.2788, 0.8457], ["O", 0.2863, 0.4814, 0.9124], ["Y", 0.9205, 0.5401, 0.806], ["Y", 0.0012, 0.8526, 0.9309], ["O", 0.9958, 0.2089, 0.9078], ["Y", 0.3863, 0.5358, 0.6761], ["O", 0.6936, 0.3484, 0.9046], ["Y", 0.6822, 0.0537, 0.6765], ["Y", 0.519, 0.65, 0.9293], ["O", 0.1189, 0.6088, 0.9158], ["O", 0.8656, 0.9228, 0.8982], ["O", 0.3903, 0.7487, 0.7709], ["Y", 0.1313, 0.5179, 0.8731], ["Y", 0.3082, 0.803, 0.6797], ["O", 0.3482, 0.6767, 0.6449], ["Y", 0.726, 0.0927, 0.8055], ["Ga", 0.1712, 0.5115, 0.9433], ["O", 0.1656, 0.3584, 0.966], ["Y", 0.2897, 0.7767, 0.8103], ["O", 0.2158, 0.7827, 0.7292], ["Y", 0.1798, 0.563, 0.7458], ["Y", 0.8563, 0.5194, 0.6753], ["O", 0.7583, 0.1243, 0.8565], ["Y", 0.7852, 0.024, 0.9313], ["Y", 0.0142, 0.775, 0.7439], ["O", 0.4872, 0.055, 0.889], ["O", 0.8206, 0.658, 0.6444], ["O", 0.4881, 0.0145, 0.961], ["O", 0.807, 0.6618, 0.8199], ["O", 0.4959, 0.0028, 0.6458], ["O", 0.1637, 0.8296, 0.963], ["O", 0.6232, 0.4839, 0.7624], ["O", 0.8268, 0.1771, 0.9646], ["O", 0.8475, 0.67, 0.9627], ["Y", 0.5003, 0.3172, 0.797], ["O", 0.1666, 0.8343, 0.6468], ["O", 0.1837, 0.3475, 0.6472], ["Y", 0.7835, 0.8007, 0.677], ["O", 0.543, 0.8551, 0.9124], ["O", 0.3555, 0.0456, 0.6973], ["O", 0.5794, 0.6226, 0.883], ["O", 0.6719, 0.4223, 0.7057], ["Y", 0.4415, 0.9623, 0.7425], ["Y", 0.6964, 0.2899, 0.8603], ["O", 0.4966, 0.4983, 0.9632], ["O", 0.0749, 0.2776, 0.7317], ["O", 0.7057, 0.0942, 0.7564], ["O", 0.4945, 0.9773, 0.821], ["O", 0.1639, 0.3412, 0.8527], ["O", 0.307, 0.1521, 0.6449], ["O", 0.4792, 0.1842, 0.7552], ["O", 0.2007, 0.5458, 0.6973], ["O", 0.3548, 0.2517, 0.8992], ["O", 0.8925, 0.6734, 0.901], ["Ga", 0.5764, 0.5048, 0.7248], ["O", 0.7249, 0.3134, 0.8025], ["Y", 0.1784, 0.3551, 0.8037], ["Y", 0.1384, 0.982, 0.6794], ["Y", 0.0579, 0.9838, 0.803], ["O", 0.0007, 0.0238, 0.9612], ["O", 0.9416, 0.533, 0.7538], ["O", 0.8151, 0.2849, 0.6997], ["O", 0.3282, 0.1805, 0.9628], ["Y", 0.961, 0.1155, 0.864], ["Y", 0.4883, 0.2577, 0.675], ["O", 0.9623, 0.1441, 0.8005], ["O", 0.0959, 0.0155, 0.7302], ["O", 0.6784, 0.3369, 0.6454]]}, "structure_after_r2scan": {"lattice_angstrom": [[9.228, 5.328, 0.0], [-9.228, 5.328, 0.0], [0.0, 0.0, 45.005]], "sites_fractional": [["Si", 0.0017, 0.4955, 0.6096], ["Si", 0.1669, 0.8308, 0.6095], ["Si", 0.9952, 0.995, 0.6087], ["Si", 0.1692, 0.332, 0.6099], ["Si", 0.3367, 0.667, 0.6097], ["Si", 0.3284, 0.1628, 0.6091], ["Si", 0.5046, 0.4984, 0.6086], ["Si", 0.6654, 0.8343, 0.6081], ["Si", 0.4997, 0.0033, 0.6099], ["Si", 0.6681, 0.3328, 0.6083], ["Si", 0.8334, 0.6643, 0.6073], ["Si", 0.8367, 0.1659, 0.6079], ["C", 0.1676, 0.6645, 0.5962], ["C", 0.332, 0.9984, 0.5954], ["C", 0.1639, 0.1641, 0.5955], ["C", 0.3358, 0.4995, 0.5957], ["C", 0.4992, 0.8353, 0.5954], ["C", 0.4987, 0.3291, 0.5951], ["C", 0.6677, 0.6674, 0.5946], ["C", 0.8325, 0.9981, 0.5942], ["C", 0.6682, 0.1663, 0.5951], ["C", 0.8357, 0.4983, 0.5948], ["C", 0.0013, 0.8314, 0.5949], ["C", 0.0036, 0.3327, 0.595], ["Si", 0.1667, 0.6662, 0.5535], ["Si", 0.333, 0.9995, 0.5533], ["Si", 0.1659, 0.1663, 0.5533], ["Si", 0.3335, 0.4998, 0.5534], ["Si", 0.4996, 0.8339, 0.5533], ["Si", 0.4993, 0.3321, 0.5531], ["Si", 0.6666, 0.667, 0.5528], ["Si", 0.8331, 0.9995, 0.5527], ["Si", 0.6665, 0.1662, 0.5531], ["Si", 0.834, 0.4994, 0.5529], ["Si", 0.0005, 0.8331, 0.553], ["Si", 0.0009, 0.3334, 0.5531], ["C", 0.1667, 0.5, 0.5391], ["C", 0.3333, 0.8333, 0.5391], ["C", 0.1667, 1.0, 0.5391], ["C", 0.3333, 0.3333, 0.5391], ["C", 0.5, 0.6667, 0.5391], ["C", 0.5, 0.1667, 0.5391], ["C", 0.6667, 0.5, 0.5391], ["C", 0.8333, 0.8333, 0.5391], ["C", 0.6667, 1.0, 0.5391], ["C", 0.8333, 0.3333, 0.5391], ["C", 0.0, 0.6667, 0.5391], ["C", 0.0, 0.1667, 0.5391], ["Si", 0.1667, 0.5, 0.497], ["Si", 0.3333, 0.8333, 0.497], ["Si", 0.1667, 1.0, 0.497], ["Si", 0.3333, 0.3333, 0.497], ["Si", 0.5, 0.6667, 0.497], ["Si", 0.5, 0.1667, 0.497], ["Si", 0.6667, 0.5, 0.497], ["Si", 0.8333, 0.8333, 0.497], ["Si", 0.6667, 1.0, 0.497], ["Si", 0.8333, 0.3333, 0.497], ["Si", 0.0, 0.6667, 0.497], ["Si", 0.0, 0.1667, 0.497], ["C", 0.1667, 0.6667, 0.483], ["C", 0.3333, 0.0, 0.483], ["C", 0.1667, 0.1667, 0.483], ["C", 0.3333, 0.5, 0.483], ["C", 0.5, 0.8333, 0.483], ["C", 0.5, 0.3333, 0.483], ["C", 0.6667, 0.6667, 0.483], ["C", 0.8333, 0.0, 0.483], ["C", 0.6667, 0.1667, 0.483], ["C", 0.8333, 0.5, 0.483], ["C", 0.0, 0.8333, 0.483], ["C", 0.0, 0.3333, 0.483], ["Si", 0.1667, 0.6667, 0.4411], ["Si", 0.3333, 0.0, 0.4411], ["Si", 0.1667, 0.1667, 0.4411], ["Si", 0.3333, 0.5, 0.4411], ["Si", 0.5, 0.8333, 0.4411], ["Si", 0.5, 0.3333, 0.4411], ["Si", 0.6667, 0.6667, 0.4411], ["Si", 0.8333, 0.0, 0.4411], ["Si", 0.6667, 0.1667, 0.4411], ["Si", 0.8333, 0.5, 0.4411], ["Si", 0.0, 0.8333, 0.4411], ["Si", 0.0, 0.3333, 0.4411], ["C", 1.0, 0.5, 0.4272], ["C", 0.1667, 0.8333, 0.4272], ["C", 0.0, 0.0, 0.4272], ["C", 0.1667, 0.3333, 0.4272], ["C", 0.3333, 0.6667, 0.4272], ["C", 0.3333, 0.1667, 0.4272], ["C", 0.5, 0.5, 0.4272], ["C", 0.6667, 0.8333, 0.4272], ["C", 0.5, 1.0, 0.4272], ["C", 0.6667, 0.3333, 0.4272], ["C", 0.8333, 0.6667, 0.4272], ["C", 0.8333, 0.1667, 0.4272], ["Si", 1.0, 0.5, 0.3851], ["Si", 0.1667, 0.8333, 0.3851], ["Si", 0.0, 0.0, 0.3851], ["Si", 0.1667, 0.3333, 0.3851], ["Si", 0.3333, 0.6667, 0.3851], ["Si", 0.3333, 0.1667, 0.3851], ["Si", 0.5, 0.5, 0.3851], ["Si", 0.6667, 0.8333, 0.3851], ["Si", 0.5, 1.0, 0.3851], ["Si", 0.6667, 0.3333, 0.3851], ["Si", 0.8333, 0.6667, 0.3851], ["Si", 0.8333, 0.1667, 0.3851], ["C", 0.1667, 0.6667, 0.3711], ["C", 0.3333, 0.0, 0.3711], ["C", 0.1667, 0.1667, 0.3711], ["C", 0.3333, 0.5, 0.3711], ["C", 0.5, 0.8333, 0.3711], ["C", 0.5, 0.3333, 0.3711], ["C", 0.6667, 0.6667, 0.3711], ["C", 0.8333, 0.0, 0.3711], ["C", 0.6667, 0.1667, 0.3711], ["C", 0.8333, 0.5, 0.3711], ["C", 0.0, 0.8333, 0.3711], ["C", 0.0, 0.3333, 0.3711], ["H", 0.1667, 0.6667, 0.3473], ["H", 0.3333, 0.0, 0.3473], ["H", 0.1667, 0.1667, 0.3473], ["H", 0.3333, 0.5, 0.3473], ["H", 0.5, 0.8333, 0.3473], ["H", 0.5, 0.3333, 0.3473], ["H", 0.6667, 0.6667, 0.3473], ["H", 0.8333, 0.0, 0.3473], ["H", 0.6667, 0.1667, 0.3473], ["H", 0.8333, 0.5, 0.3473], ["H", 0.0, 0.8333, 0.3473], ["H", 0.0, 0.3333, 0.3473], ["Si", 0.0014, 0.4986, 0.0023], ["Si", 0.1661, 0.8327, 0.9996], ["Si", 0.9993, 0.0055, 0.9984], ["Si", 0.1655, 0.3373, 0.0025], ["Si", 0.3358, 0.6687, 0.0006], ["Si", 0.332, 0.1687, 0.9996], ["Si", 0.4994, 0.4978, 0.9995], ["Si", 0.6693, 0.8326, 0.9991], ["Si", 0.4985, 0.0035, 0.9982], ["Si", 0.666, 0.335, 0.0006], ["Si", 0.8344, 0.6662, 0.9992], ["Si", 0.8312, 0.1693, 0.9999], ["C", 0.1687, 0.668, 0.0143], ["C", 0.3321, 0.0009, 0.0132], ["C", 0.1658, 0.1687, 0.0135], ["C", 0.3351, 0.5028, 0.0144], ["C", 0.5023, 0.8367, 0.0123], ["C", 0.4988, 0.3329, 0.0142], ["C", 0.6673, 0.6658, 0.0133], ["C", 0.833, 0.0014, 0.0132], ["C", 0.6641, 0.1671, 0.0137], ["C", 0.8345, 0.501, 0.0141], ["C", 0.0001, 0.8367, 0.0126], ["C", 0.9981, 0.3321, 0.0155], ["Si", 0.1673, 0.6671, 0.0561], ["Si", 0.3334, 0.0003, 0.0554], ["Si", 0.1662, 0.1664, 0.0558], ["Si", 0.334, 0.5008, 0.0562], ["Si", 0.5005, 0.8342, 0.0553], ["Si", 0.4996, 0.333, 0.0559], ["Si", 0.6669, 0.6664, 0.0555], ["Si", 0.8333, 0.9999, 0.0555], ["Si", 0.6656, 0.1662, 0.0557], ["Si", 0.8332, 0.5001, 0.056], ["Si", 0.9998, 0.8342, 0.0553], ["Si", 0.9991, 0.3325, 0.0567], ["C", 0.1667, 0.5, 0.0698], ["C", 0.3333, 0.8333, 0.0698], ["C", 0.1667, 1.0, 0.0698], ["C", 0.3333, 0.3333, 0.0698], ["C", 0.5, 0.6667, 0.0698], ["C", 0.5, 0.1667, 0.0698], ["C", 0.6667, 0.5, 0.0698], ["C", 0.8333, 0.8333, 0.0698], ["C", 0.6667, 1.0, 0.0698], ["C", 0.8333, 0.3333, 0.0698], ["C", 0.0, 0.6667, 0.0698], ["C", 0.0, 0.1667, 0.0698], ["Si", 0.1667, 0.5, 0.1119], ["Si", 0.3333, 0.8333, 0.1119], ["Si", 0.1667, 1.0, 0.1119], ["Si", 0.3333, 0.3333, 0.1119], ["Si", 0.5, 0.6667, 0.1119], ["Si", 0.5, 0.1667, 0.1119], ["Si", 0.6667, 0.5, 0.1119], ["Si", 0.8333, 0.8333, 0.1119], ["Si", 0.6667, 1.0, 0.1119], ["Si", 0.8333, 0.3333, 0.1119], ["Si", 0.0, 0.6667, 0.1119], ["Si", 0.0, 0.1667, 0.1119], ["C", 0.1667, 0.6667, 0.1259], ["C", 0.3333, 0.0, 0.1259], ["C", 0.1667, 0.1667, 0.1259], ["C", 0.3333, 0.5, 0.1259], ["C", 0.5, 0.8333, 0.1259], ["C", 0.5, 0.3333, 0.1259], ["C", 0.6667, 0.6667, 0.1259], ["C", 0.8333, 0.0, 0.1259], ["C", 0.6667, 0.1667, 0.1259], ["C", 0.8333, 0.5, 0.1259], ["C", 0.0, 0.8333, 0.1259], ["C", 0.0, 0.3333, 0.1259], ["Si", 0.1667, 0.6667, 0.1678], ["Si", 0.3333, 0.0, 0.1678], ["Si", 0.1667, 0.1667, 0.1678], ["Si", 0.3333, 0.5, 0.1678], ["Si", 0.5, 0.8333, 0.1678], ["Si", 0.5, 0.3333, 0.1678], ["Si", 0.6667, 0.6667, 0.1678], ["Si", 0.8333, 0.0, 0.1678], ["Si", 0.6667, 0.1667, 0.1678], ["Si", 0.8333, 0.5, 0.1678], ["Si", 0.0, 0.8333, 0.1678], ["Si", 0.0, 0.3333, 0.1678], ["C", 1.0, 0.5, 0.1817], ["C", 0.1667, 0.8333, 0.1817], ["C", 0.0, 0.0, 0.1817], ["C", 0.1667, 0.3333, 0.1817], ["C", 0.3333, 0.6667, 0.1817], ["C", 0.3333, 0.1667, 0.1817], ["C", 0.5, 0.5, 0.1817], ["C", 0.6667, 0.8333, 0.1817], ["C", 0.5, 1.0, 0.1817], ["C", 0.6667, 0.3333, 0.1817], ["C", 0.8333, 0.6667, 0.1817], ["C", 0.8333, 0.1667, 0.1817], ["Si", 1.0, 0.5, 0.2238], ["Si", 0.1667, 0.8333, 0.2238], ["Si", 0.0, 0.0, 0.2238], ["Si", 0.1667, 0.3333, 0.2238], ["Si", 0.3333, 0.6667, 0.2238], ["Si", 0.3333, 0.1667, 0.2238], ["Si", 0.5, 0.5, 0.2238], ["Si", 0.6667, 0.8333, 0.2238], ["Si", 0.5, 1.0, 0.2238], ["Si", 0.6667, 0.3333, 0.2238], ["Si", 0.8333, 0.6667, 0.2238], ["Si", 0.8333, 0.1667, 0.2238], ["C", 0.1667, 0.6667, 0.2378], ["C", 0.3333, 0.0, 0.2378], ["C", 0.1667, 0.1667, 0.2378], ["C", 0.3333, 0.5, 0.2378], ["C", 0.5, 0.8333, 0.2378], ["C", 0.5, 0.3333, 0.2378], ["C", 0.6667, 0.6667, 0.2378], ["C", 0.8333, 0.0, 0.2378], ["C", 0.6667, 0.1667, 0.2378], ["C", 0.8333, 0.5, 0.2378], ["C", 0.0, 0.8333, 0.2378], ["C", 0.0, 0.3333, 0.2378], ["H", 0.1667, 0.6667, 0.2616], ["H", 0.3333, 0.0, 0.2616], ["H", 0.1667, 0.1667, 0.2616], ["H", 0.3333, 0.5, 0.2616], ["H", 0.5, 0.8333, 0.2616], ["H", 0.5, 0.3333, 0.2616], ["H", 0.6667, 0.6667, 0.2616], ["H", 0.8333, 0.0, 0.2616], ["H", 0.6667, 0.1667, 0.2616], ["H", 0.8333, 0.5, 0.2616], ["H", 0.0, 0.8333, 0.2616], ["H", 0.0, 0.3333, 0.2616], ["O", 0.7082, 0.832, 0.8286], ["Y", 0.5376, 0.8675, 0.8643], ["Y", 0.5041, 0.1947, 0.9327], ["O", 0.6664, 0.3408, 0.9642], ["Y", 0.8074, 0.7218, 0.8688], ["O", 0.6639, 0.8421, 0.6447], ["O", 0.4296, 0.4714, 0.8147], ["O", 0.0718, 0.9696, 0.8483], ["O", 0.0991, 0.7627, 0.7967], ["Y", 0.1959, 0.2312, 0.9316], ["O", 0.9596, 0.7418, 0.6975], ["O", 0.0109, 0.4916, 0.966], ["O", 0.5163, 0.497, 0.6445], ["O", 0.2767, 0.1656, 0.7935], ["Y", 0.4148, 0.4191, 0.8658], ["Y", 0.8542, 0.4891, 0.9341], ["O", 0.3096, 0.6795, 0.8547], ["Y", 0.0026, 0.2998, 0.6787], ["O", 0.128, 0.4935, 0.7978], ["O", 0.4878, 0.8803, 0.7033], ["O", 0.8463, 0.1652, 0.6439], ["Y", 0.3006, 0.1806, 0.7416], ["O", 0.3963, 0.3379, 0.7044], ["Y", 0.9022, 0.0406, 0.743], ["Y", 0.742, 0.2837, 0.742], ["O", 0.9993, 0.4833, 0.6467], ["O", 0.6759, 0.8285, 0.9625], ["O", 0.8452, 0.9825, 0.6979], ["O", 0.9283, 0.4296, 0.8527], ["Ga", 0.4419, 0.55, 0.7765], ["O", 0.5802, 0.6405, 0.703], ["Y", 0.3025, 0.0595, 0.869], ["O", 0.2818, 0.3963, 0.7591], ["O", 0.2156, 0.9495, 0.9101], ["O", 0.8551, 0.8105, 0.7725], ["Y", 0.3246, 0.8359, 0.9291], ["Ga", 0.7366, 0.7172, 0.803], ["O", 0.9831, 0.9781, 0.6449], ["O", 0.3365, 0.6667, 0.9626], ["O", 0.4936, 0.2699, 0.8464], ["O", 0.2909, 0.47, 0.9123], ["Y", 0.9242, 0.5043, 0.8077], ["Y", 0.0034, 0.8432, 0.9331], ["O", 0.0001, 0.2053, 0.9065], ["Y", 0.3706, 0.5054, 0.6744], ["O", 0.6999, 0.3176, 0.9058], ["Y", 0.6738, 0.0178, 0.6747], ["Y", 0.5206, 0.6442, 0.9307], ["O", 0.1269, 0.6004, 0.9156], ["O", 0.8674, 0.9104, 0.8981], ["O", 0.4143, 0.7048, 0.7711], ["Y", 0.1304, 0.4834, 0.876], ["Y", 0.277, 0.7641, 0.6821], ["O", 0.3446, 0.6694, 0.6463], ["Y", 0.7211, 0.0554, 0.8055], ["Ga", 0.1733, 0.5058, 0.9448], ["O", 0.164, 0.3505, 0.9659], ["Y", 0.2877, 0.7299, 0.8089], ["O", 0.2184, 0.751, 0.7354], ["Y", 0.1507, 0.5013, 0.7446], ["Y", 0.845, 0.5064, 0.6732], ["O", 0.7532, 0.0843, 0.8553], ["Y", 0.7876, 0.0174, 0.932], ["Y", 0.0129, 0.7415, 0.7445], ["O", 0.482, 0.0334, 0.8825], ["O", 0.83, 0.6569, 0.6437], ["O", 0.4875, 0.0079, 0.961], ["O", 0.7718, 0.5905, 0.823], ["O", 0.501, 0.0182, 0.6467], ["O", 0.1645, 0.8239, 0.9634], ["O", 0.5793, 0.5, 0.7637], ["O", 0.8268, 0.1727, 0.9641], ["O", 0.8449, 0.662, 0.9627], ["Y", 0.5223, 0.3096, 0.7993], ["O", 0.1696, 0.831, 0.6468], ["O", 0.1765, 0.3356, 0.6469], ["Y", 0.7725, 0.7752, 0.6757], ["O", 0.5388, 0.8464, 0.9122], ["O", 0.3239, 0.0365, 0.7035], ["O", 0.5864, 0.6156, 0.8844], ["O", 0.6808, 0.4148, 0.7097], ["Y", 0.4508, 0.9255, 0.7457], ["Y", 0.6917, 0.2543, 0.8618], ["O", 0.4936, 0.492, 0.9636], ["O", 0.0258, 0.264, 0.7288], ["O", 0.7016, 0.0549, 0.7563], ["O", 0.4881, 0.9359, 0.8162], ["O", 0.1743, 0.3138, 0.8531], ["O", 0.3144, 0.1519, 0.6459], ["O", 0.502, 0.1746, 0.7556], ["O", 0.1866, 0.5264, 0.6966], ["O", 0.3611, 0.2443, 0.8993], ["O", 0.8951, 0.6596, 0.9025], ["Ga", 0.5689, 0.4879, 0.7224], ["O", 0.7255, 0.2818, 0.8029], ["Y", 0.176, 0.3144, 0.8042], ["Y", 0.1303, 0.9727, 0.6754], ["Y", 0.0703, 0.9599, 0.8002], ["O", 0.0003, 0.0185, 0.9608], ["O", 0.9311, 0.4993, 0.7545], ["O", 0.7761, 0.2432, 0.696], ["O", 0.3282, 0.1744, 0.963], ["Y", 0.965, 0.0965, 0.8648], ["Y", 0.4929, 0.2188, 0.6761], ["O", 0.9638, 0.1083, 0.7996], ["O", 0.0892, 0.991, 0.7443], ["O", 0.6724, 0.34, 0.6448]]}, "definitions": "The barrier for holes is the channel's valence edge less the insulator's, and that for electrons is the insulator's conduction edge less the channel's. By our own rule, the glass's valence edge passes over one filled level for every 20 anions, which in oxides usually puts it 0.2 to 0.7 eV under the highest, and with nitrogen can put it further. Its conduction edge passes over up to as many empty levels that are spread over fewer than ten atoms.", "run_times": ["r²SCAN and HSE06 on the channel's crystal (8 atoms): 8 s on 16 vCPUs (Intel Xeon).", "melt, quench and vibrations of the glass with PET-MAD, 6 runs (100 atoms): 735 to 2,559 s each on 4 vCPUs (AMD EPYC, Intel Xeon).", "r²SCAN relaxation of the glass in the DFT code, 6 runs (100 atoms): 115 to 402 s each on 16 vCPUs (AMD EPYC, Intel Xeon).", "levels of the glass in the DFT code, once with HSE06 and twice with dielectric-dependent PBE0, 6 runs (100 atoms): 218 to 368 s each on 16 vCPUs (AMD EPYC).", "melt and quench of the insulator on the channel with PET-MAD, 10 runs (275 atoms): 762 to 2,189 s each on 16 vCPUs (AMD EPYC, Intel Xeon).", "r²SCAN relaxation of the stack in the DFT code, 10 runs (371 atoms): 197 to 675 s each on 16 vCPUs (AMD EPYC, Intel Xeon)."]}